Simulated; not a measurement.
{"material": "amorphous Al₁O₀.₃₃N₀.₇₈ on Si", "family": "amorphous insulators on silicon, germanium and other cubic channels", "design": {"channel": "Si", "host": "Al", "guest": null, "share": 0.3, "nitrogen": 0.7}, "what": "one periodic stack of amorphous Al₁O₀.₃₃N₀.₇₈ and Si(001), with two interfaces", "formula": "Al74N66O28Si88", "method": "A stack is periodic, with two abrupt interfaces on Si(001), and has no native oxide, interlayer, hydrogen or fixed charge. The insulator has just enough extra anions to take the electrons of the faces' cut bonds. The insulator was melted and quenched between the faces by the learned potential PET-MAD, with every mass set to 25 u, under restraints that keep the channel whole, its back bonds free of anions, the anions apart and the film unpolarised. Then r²SCAN relaxed it for up to about eight steps at one k-point, with the channel's inner planes held, and lined up the two sides by the potentials at their atoms. The insulator's edges are medians over 6 cells of the glass alone, which PET-MAD quenched and r²SCAN relaxed. They are from PBE0 with 1/ε∞ of exact exchange, in one snapshot of PET-MAD's zero-point and 300 K vibrations. The channel's edges are HSE06's at r²SCAN's lattice, with the valence edge raised as spin–orbit coupling raises r²SCAN's. The code is our DFT code, but for the channel's lattice and spin–orbit shift and the glass's ε∞, which are VASP's.", "check_against_measurements": {"summary": "This method failed its check, against internal photoemission from one group on 12 channels and photoemission from seven groups on silicon. Between channels, a change in the insulator's conduction edge over the channel's valence edge was 0.68 eV off (root mean square), where 0.5 was allowed and predicting no change gives 0.70. A change of insulator was 0.69 eV off for electrons, against 0.64, and 0.87 for holes, against 0.92. Without silica, both were about twice as far off as predicting no change. Against internal photoemission, the conduction edges of insulators other than silica lay 0.5 eV too low on silicon, on average, and 0.5 eV too high on germanium. Barriers for holes were 0.7 eV too high on average, and Al₂O₃'s and HfO₂'s on silicon 0.9 to 2.3 eV too high. Nine of the alloy channels weren't compared, SiGe among them. The channel's gap, which the barrier for electrons subtracts, is unchecked, as are the density, the permittivity and the bonds.", "properties": {}}, "caveats": ["The potential feels no long-range field, and it sets where the ions near the interface end up, and so the interface's dipole. Melting eight pairs again in r²SCAN moved their mean barriers by up to 0.7 eV, and the standard errors leave that out.", "A stack has a gap if r²SCAN gives it over 0.3 eV at its one k-point. The others are averaged in, and the mean is unsound if they are the majority.", "By our own rule, a cell is partly crystallised if its cations' strongest Bragg peak is over half a perfect crystal's. Glassy ones have 0.15 to 0.4 of it, and some lie between.", "The hybrid's gaps of these glasses can miss those of real films by about 2 eV either way. Silica's is 9.9 eV against a measured 8.9 (Afanas'ev and Stesmans, 2000)."], "why_null": "On silicon, melts by this potential put the conduction edges of Al₂O₃, AlN and ZrO₂ 0.9 to 1.7 eV below those from internal photoemission, so such melts' barriers are left null where the cations are mostly Al or mostly Zr.", "against_photoemission": "This very pair wasn't compared. In the check's AlN on Si, the insulator's conduction edge over the channel's valence edge is 1.70 eV below one group's measured value, and the barrier for holes is 0.53 eV below what follows from that group's gap of the insulator. Nitrogen moves the valence edge, and this design may miss by another amount.", "this_stack": {"electron_barrier_ev": null, "hole_barrier_ev": null, "r2scan_gap_at_one_k_point_ev": 0.065}, "mean_of_all_stacks": {"electron_barrier_ev": null, "hole_barrier_ev": null, "percent_with_a_gap": 60.0}, "partly_crystallised": false, "strongest_bragg_peak_of_the_cations": 0.207, "mean_atom_of_the_channel_faces": {"bonds_to_insulator_anions": 1.812, "bonds_to_insulator_cations": 0.312, "bonds_along_the_face": 0.125, "share_with_under_four_bonds": 0.0}, "largest_force_left_ev_angstrom": 0.091, "quench_ps": 14.1, "structure_from_learned_potential": {"lattice_angstrom": [[10.88, 0.0, 0.0], [0.0, 10.88, 0.0], [0.0, 0.0, 32.399]], "sites_fractional": [["Si", 0.0291, 0.0152, 0.4188], ["Si", 0.2192, 0.2269, 0.4276], ["Si", 0.9792, 0.4802, 0.4196], ["Si", 0.2722, 0.7757, 0.421], ["Si", 0.4723, 0.9831, 0.42], ["Si", 0.7758, 0.2532, 0.4336], ["Si", 0.5462, 0.5296, 0.4264], ["Si", 0.7415, 0.7548, 0.4264], ["Si", 0.1249, 0.3701, 0.3795], ["Si", 0.3661, 0.1297, 0.3795], ["Si", 0.1337, 0.8764, 0.3752], ["Si", 0.3833, 0.6228, 0.3823], ["Si", 0.6333, 0.3684, 0.385], ["Si", 0.8766, 0.1249, 0.3813], ["Si", 0.6235, 0.8777, 0.3792], ["Si", 0.874, 0.6346, 0.3805], ["Si", 0.9988, 0.2488, 0.3369], ["Si", 0.2527, 0.0053, 0.3346], ["Si", 0.002, 0.7499, 0.3364], ["Si", 0.2529, 0.5005, 0.3387], ["Si", 0.5017, 0.252, 0.3394], ["Si", 0.7497, 0.0023, 0.3378], ["Si", 0.5008, 0.7493, 0.3371], ["Si", 0.7504, 0.4996, 0.3389], ["Si", 0.125, 0.125, 0.2938], ["Si", 0.375, 0.375, 0.2938], ["Si", 0.125, 0.625, 0.2938], ["Si", 0.375, 0.875, 0.2938], ["Si", 0.625, 0.125, 0.2938], ["Si", 0.875, 0.375, 0.2938], ["Si", 0.625, 0.625, 0.2938], ["Si", 0.875, 0.875, 0.2938], ["Si", 0.0, 0.0, 0.2518], ["Si", 0.25, 0.25, 0.2518], ["Si", 0.0, 0.5, 0.2518], ["Si", 0.25, 0.75, 0.2518], ["Si", 0.5, 0.0, 0.2518], ["Si", 0.75, 0.25, 0.2518], ["Si", 0.5, 0.5, 0.2518], ["Si", 0.75, 0.75, 0.2518], ["Si", 0.125, 0.375, 0.2099], ["Si", 0.375, 0.125, 0.2099], ["Si", 0.125, 0.875, 0.2099], ["Si", 0.375, 0.625, 0.2099], ["Si", 0.625, 0.375, 0.2099], ["Si", 0.875, 0.125, 0.2099], ["Si", 0.625, 0.875, 0.2099], ["Si", 0.875, 0.625, 0.2099], ["Si", 0.0, 0.25, 0.1679], ["Si", 0.25, 0.0, 0.1679], ["Si", 0.0, 0.75, 0.1679], ["Si", 0.25, 0.5, 0.1679], ["Si", 0.5, 0.25, 0.1679], ["Si", 0.75, 0.0, 0.1679], ["Si", 0.5, 0.75, 0.1679], ["Si", 0.75, 0.5, 0.1679], ["Si", 0.125, 0.125, 0.1259], ["Si", 0.375, 0.375, 0.1259], ["Si", 0.125, 0.625, 0.1259], ["Si", 0.375, 0.875, 0.1259], ["Si", 0.625, 0.125, 0.1259], ["Si", 0.875, 0.375, 0.1259], ["Si", 0.625, 0.625, 0.1259], ["Si", 0.875, 0.875, 0.1259], ["Si", 0.9985, 0.0012, 0.0828], ["Si", 0.2429, 0.2596, 0.0864], ["Si", 0.998, 0.503, 0.0845], ["Si", 0.2496, 0.7536, 0.0804], ["Si", 0.4981, 0.9992, 0.0837], ["Si", 0.7529, 0.2492, 0.0828], ["Si", 0.4977, 0.5008, 0.0853], ["Si", 0.7438, 0.7578, 0.0859], ["Si", 0.1273, 0.3867, 0.0418], ["Si", 0.3622, 0.1276, 0.048], ["Si", 0.1179, 0.8797, 0.0372], ["Si", 0.3867, 0.6284, 0.0409], ["Si", 0.6214, 0.3755, 0.0445], ["Si", 0.8885, 0.1373, 0.0387], ["Si", 0.6292, 0.8821, 0.0407], ["Si", 0.8675, 0.6311, 0.0471], ["Si", 0.0592, 0.2263, 0.9986], ["Si", 0.2089, 0.0531, 0.0022], ["Si", 0.9595, 0.7666, 0.9997], ["Si", 0.2719, 0.4898, 0.9982], ["Si", 0.464, 0.2735, 0.0073], ["Si", 0.7657, 0.0043, 0.9987], ["Si", 0.5448, 0.7227, 0.9985], ["Si", 0.7448, 0.5067, 0.0049], ["Al", 0.2062, 0.2619, 0.611], ["O", 0.4844, 0.233, 0.5219], ["N", 0.1928, 0.3323, 0.8121], ["Al", 0.8311, 0.5129, 0.7737], ["N", 0.8785, 0.3665, 0.6407], ["N", 0.8432, 0.1159, 0.6745], ["Al", 0.7634, 0.239, 0.6382], ["Al", 0.5975, 0.1349, 0.4965], ["N", 0.7549, 0.7747, 0.9], ["O", 0.8089, 0.5387, 0.518], ["Al", 0.9063, 0.6297, 0.555], ["O", 0.972, 0.2432, 0.798], ["N", 0.5372, 0.722, 0.6141], ["N", 0.661, 0.6286, 0.4413], ["O", 0.6159, 0.7051, 0.8221], ["N", 0.2314, 0.6238, 0.8262], ["N", 0.9945, 0.555, 0.7915], ["Al", 0.6594, 0.6086, 0.9227], ["N", 0.263, 0.7729, 0.915], ["Al", 0.4438, 0.3292, 0.5666], ["N", 0.1148, 0.1245, 0.44], ["Al", 0.0113, 0.8635, 0.86], ["Al", 0.0355, 0.3077, 0.8452], ["N", 0.3222, 0.7626, 0.5457], ["Al", 0.9387, 0.7142, 0.7076], ["Al", 0.2388, 0.8157, 0.6398], ["Al", 0.4553, 0.6685, 0.5601], ["Al", 0.7482, 0.3641, 0.8692], ["Al", 0.1867, 0.3838, 0.921], ["Al", 0.497, 0.6131, 0.8488], ["Al", 0.2547, 0.7668, 0.8578], ["Al", 0.146, 0.945, 0.7236], ["Al", 0.8153, 0.9159, 0.9265], ["Al", 0.6069, 0.0723, 0.7777], ["O", 0.4223, 0.7625, 0.8538], ["N", 0.8898, 0.2761, 0.883], ["Al", 0.3638, 0.4272, 0.4833], ["Al", 0.2751, 0.9264, 0.5675], ["O", 0.8161, 0.8135, 0.6836], ["N", 0.1584, 0.8909, 0.8373], ["Al", 0.7217, 0.8183, 0.8434], ["Al", 0.3115, 0.8565, 0.4937], ["N", 0.4742, 0.0369, 0.9067], ["N", 0.442, 0.4995, 0.5826], ["N", 0.7499, 0.2028, 0.4829], ["Al", 0.1788, 0.7123, 0.5713], ["N", 0.3533, 0.8399, 0.7778], ["O", 0.4821, 0.0384, 0.7429], ["Al", 0.1276, 0.6797, 0.9285], ["O", 0.7034, 0.5472, 0.5967], ["O", 0.8317, 0.4101, 0.9796], ["N", 0.2783, 0.0336, 0.9563], ["N", 0.9998, 0.3519, 0.5389], ["Al", 0.6512, 0.5886, 0.4965], ["Al", 0.5712, 0.3812, 0.7947], ["N", 0.4535, 0.457, 0.8278], ["Al", 0.811, 0.1141, 0.5305], ["N", 0.0628, 0.7939, 0.7446], ["Al", 0.6811, 0.7049, 0.5816], ["Al", 0.3236, 0.507, 0.6265], ["Al", 0.9364, 0.2892, 0.587], ["N", 0.1998, 0.7489, 0.4666], ["N", 0.8144, 0.671, 0.7501], ["O", 0.9473, 0.9794, 0.8984], ["N", 0.3498, 0.3024, 0.7322], ["N", 0.7875, 0.1949, 0.5835], ["N", 0.3852, 0.8708, 0.4415], ["O", 0.5259, 0.234, 0.6037], ["N", 0.3513, 0.3612, 0.99], ["Al", 0.7546, 0.1973, 0.7122], ["Al", 0.663, 0.4272, 0.7045], ["N", 0.5131, 0.487, 0.4773], ["N", 0.2998, 0.0071, 0.5203], ["Al", 0.4724, 0.3853, 0.8842], ["Al", 0.6339, 0.0985, 0.587], ["Al", 0.383, 0.1672, 0.7641], ["Al", 0.8164, 0.5246, 0.6349], ["Al", 0.6965, 0.7143, 0.7091], ["O", 0.0838, 0.4408, 0.8792], ["N", 0.9251, 0.9915, 0.5278], ["Al", 0.2295, 0.3084, 0.6906], ["O", 0.1122, 0.1735, 0.8685], ["Al", 0.2926, 0.4734, 0.8035], ["N", 0.447, 0.4589, 0.6656], ["N", 0.3565, 0.1031, 0.8229], ["N", 0.2864, 0.8876, 0.6938], ["O", 0.8797, 0.8302, 0.8241], ["N", 0.1254, 0.8636, 0.5917], ["Al", 0.9483, 0.389, 0.6932], ["N", 0.7325, 0.0485, 0.9493], ["N", 0.8163, 0.3685, 0.7325], ["Al", 0.9885, 0.1488, 0.9029], ["O", 0.5068, 0.1957, 0.9656], ["Al", 0.4959, 0.8232, 0.8089], ["N", 0.2744, 0.2762, 0.5598], ["Al", 0.5101, 0.8826, 0.624], ["N", 0.7961, 0.5108, 0.9036], ["O", 0.5398, 0.2208, 0.7883], ["N", 0.0075, 0.5615, 0.6926], ["N", 0.2308, 0.5403, 0.9479], ["N", 0.3115, 0.1982, 0.6542], ["N", 0.6075, 0.2776, 0.888], ["N", 0.3523, 0.9379, 0.6184], ["Al", 0.1375, 0.6156, 0.49], ["Al", 0.9152, 0.4276, 0.4966], ["Al", 0.2506, 0.9798, 0.8025], ["N", 0.4627, 0.7765, 0.9589], ["O", 0.0624, 0.6512, 0.5388], ["N", 0.6954, 0.569, 0.6758], ["Al", 0.9009, 0.3828, 0.9305], ["O", 0.1142, 0.0304, 0.6756], ["N", 0.6537, 0.616, 0.9803], ["Al", 0.6096, 0.1419, 0.9253], ["Al", 0.4035, 0.46, 0.7226], ["Al", 0.4927, 0.0593, 0.8524], ["Al", 0.3705, 0.156, 0.9324], ["Al", 0.2354, 0.7103, 0.7726], ["O", 0.9508, 0.5857, 0.6086], ["N", 0.9826, 0.6856, 0.9569], ["Al", 0.8881, 0.6579, 0.9075], ["O", 0.5578, 0.4606, 0.7461], ["N", 0.0864, 0.3362, 0.7227], ["N", 0.0282, 0.6953, 0.8782], ["Al", 0.9594, 0.8964, 0.5737], ["Al", 0.2833, 0.0349, 0.6601], ["O", 0.9147, 0.9599, 0.6214], ["O", 0.0546, 0.1925, 0.6122], ["Al", 0.9215, 0.9306, 0.476], ["O", 0.5628, 0.7974, 0.7211], ["O", 0.751, 0.1353, 0.7628], ["N", 0.6341, 0.9884, 0.6311], ["N", 0.7889, 0.8313, 0.47], ["Al", 0.1199, 0.2354, 0.768], ["N", 0.6017, 0.7127, 0.5313], ["N", 0.3241, 0.2943, 0.899], ["Al", 0.9896, 0.0821, 0.6464], ["N", 0.0294, 0.5157, 0.4667], ["O", 0.8621, 0.8837, 0.9825], ["N", 0.0474, 0.2789, 0.9473], ["Al", 0.0867, 0.5504, 0.6405], ["N", 0.2705, 0.5513, 0.7486], ["Al", 0.5623, 0.557, 0.6317], ["N", 0.1906, 0.0764, 0.7595], ["Al", 0.1631, 0.3552, 0.5224], ["Al", 0.078, 0.5723, 0.8423], ["N", 0.7394, 0.3992, 0.8115], ["N", 0.2707, 0.2865, 0.4751], ["N", 0.186, 0.4081, 0.6411], ["Al", 0.3716, 0.9035, 0.9344], ["N", 0.6363, 0.2717, 0.6797], ["N", 0.6546, 0.0218, 0.5361], ["Al", 0.942, 0.7335, 0.7833], ["Al", 0.3786, 0.6519, 0.9305], ["Al", 0.4752, 0.2759, 0.6568], ["N", 0.2215, 0.6501, 0.6253], ["O", 0.8716, 0.3755, 0.4427], ["Al", 0.3267, 0.167, 0.5155], ["Al", 0.102, 0.5064, 0.7406], ["N", 0.8265, 0.7776, 0.5657], ["N", 0.5038, 0.557, 0.9033], ["O", 0.2442, 0.5011, 0.5109], ["Al", 0.8226, 0.2749, 0.783], ["N", 0.6034, 0.9566, 0.822], ["Al", 0.7158, 0.8572, 0.5218], ["Al", 0.2615, 0.2206, 0.8495], ["O", 0.5254, 0.0733, 0.455], ["Al", 0.7838, 0.9553, 0.6536], ["Al", 0.4264, 0.883, 0.7273]]}, "structure_after_r2scan": {"lattice_angstrom": [[10.88, 0.0, 0.0], [0.0, 10.88, 0.0], [0.0, 0.0, 32.399]], "sites_fractional": [["Si", 0.0253, 0.0076, 0.4165], ["Si", 0.222, 0.2226, 0.4257], ["Si", 0.983, 0.4738, 0.4186], ["Si", 0.2714, 0.771, 0.4189], ["Si", 0.4716, 0.9827, 0.4192], ["Si", 0.7751, 0.2512, 0.4319], ["Si", 0.5442, 0.5268, 0.4251], ["Si", 0.741, 0.7523, 0.4252], ["Si", 0.1268, 0.3673, 0.3774], ["Si", 0.3679, 0.1287, 0.3774], ["Si", 0.1318, 0.8709, 0.3734], ["Si", 0.3834, 0.6196, 0.3808], ["Si", 0.633, 0.3666, 0.3833], ["Si", 0.8734, 0.1223, 0.3798], ["Si", 0.6237, 0.8773, 0.3782], ["Si", 0.8762, 0.6303, 0.38], ["Si", 0.9975, 0.2464, 0.3364], ["Si", 0.2511, 0.003, 0.3344], ["Si", 0.9998, 0.7472, 0.3355], ["Si", 0.2527, 0.5, 0.3375], ["Si", 0.5023, 0.252, 0.338], ["Si", 0.7486, 0.0009, 0.3366], ["Si", 0.5003, 0.7488, 0.3368], ["Si", 0.7506, 0.4989, 0.3384], ["Si", 0.125, 0.125, 0.2938], ["Si", 0.375, 0.375, 0.2938], ["Si", 0.125, 0.625, 0.2938], ["Si", 0.375, 0.875, 0.2938], ["Si", 0.625, 0.125, 0.2938], ["Si", 0.875, 0.375, 0.2938], ["Si", 0.625, 0.625, 0.2938], ["Si", 0.875, 0.875, 0.2938], ["Si", 0.0, 0.0, 0.2518], ["Si", 0.25, 0.25, 0.2518], ["Si", 0.0, 0.5, 0.2518], ["Si", 0.25, 0.75, 0.2518], ["Si", 0.5, 0.0, 0.2518], ["Si", 0.75, 0.25, 0.2518], ["Si", 0.5, 0.5, 0.2518], ["Si", 0.75, 0.75, 0.2518], ["Si", 0.125, 0.375, 0.2099], ["Si", 0.375, 0.125, 0.2099], ["Si", 0.125, 0.875, 0.2099], ["Si", 0.375, 0.625, 0.2099], ["Si", 0.625, 0.375, 0.2099], ["Si", 0.875, 0.125, 0.2099], ["Si", 0.625, 0.875, 0.2099], ["Si", 0.875, 0.625, 0.2099], ["Si", 0.0, 0.25, 0.1679], ["Si", 0.25, 0.0, 0.1679], ["Si", 0.0, 0.75, 0.1679], ["Si", 0.25, 0.5, 0.1679], ["Si", 0.5, 0.25, 0.1679], ["Si", 0.75, 0.0, 0.1679], ["Si", 0.5, 0.75, 0.1679], ["Si", 0.75, 0.5, 0.1679], ["Si", 0.125, 0.125, 0.1259], ["Si", 0.375, 0.375, 0.1259], ["Si", 0.125, 0.625, 0.1259], ["Si", 0.375, 0.875, 0.1259], ["Si", 0.625, 0.125, 0.1259], ["Si", 0.875, 0.375, 0.1259], ["Si", 0.625, 0.625, 0.1259], ["Si", 0.875, 0.875, 0.1259], ["Si", 0.9984, 0.0001, 0.0822], ["Si", 0.245, 0.259, 0.0857], ["Si", 0.9987, 0.5026, 0.0837], ["Si", 0.2492, 0.7525, 0.0801], ["Si", 0.4983, 0.9987, 0.0832], ["Si", 0.753, 0.248, 0.0824], ["Si", 0.4976, 0.4999, 0.0843], ["Si", 0.7441, 0.7561, 0.0851], ["Si", 0.1263, 0.3829, 0.0407], ["Si", 0.3616, 0.1245, 0.0468], ["Si", 0.117, 0.877, 0.0363], ["Si", 0.3835, 0.6259, 0.0396], ["Si", 0.6201, 0.3714, 0.0436], ["Si", 0.887, 0.135, 0.0374], ["Si", 0.627, 0.879, 0.0395], ["Si", 0.8667, 0.6282, 0.0458], ["Si", 0.0581, 0.2214, 0.9975], ["Si", 0.2087, 0.0489, 0.0008], ["Si", 0.9581, 0.7637, 0.9984], ["Si", 0.2708, 0.4843, 0.9959], ["Si", 0.4641, 0.2693, 0.0054], ["Si", 0.7649, 0.0003, 0.9972], ["Si", 0.5436, 0.7187, 0.9966], ["Si", 0.7436, 0.5023, 0.0037], ["Al", 0.2019, 0.2509, 0.6083], ["O", 0.4781, 0.245, 0.5175], ["N", 0.1967, 0.3187, 0.808], ["Al", 0.8305, 0.504, 0.7717], ["N", 0.879, 0.3571, 0.6383], ["N", 0.8408, 0.107, 0.6726], ["Al", 0.7614, 0.2311, 0.6366], ["Al", 0.5961, 0.1363, 0.4951], ["N", 0.7535, 0.768, 0.8975], ["O", 0.812, 0.5343, 0.5144], ["Al", 0.9089, 0.6235, 0.5527], ["O", 0.9708, 0.2348, 0.7958], ["N", 0.537, 0.7104, 0.6109], ["N", 0.6574, 0.6279, 0.4383], ["O", 0.6138, 0.697, 0.8197], ["N", 0.2289, 0.6151, 0.8234], ["N", 0.9941, 0.545, 0.7887], ["Al", 0.6574, 0.6033, 0.9211], ["N", 0.261, 0.7658, 0.9127], ["Al", 0.4414, 0.3174, 0.5686], ["N", 0.1139, 0.1207, 0.4326], ["Al", 0.0093, 0.8556, 0.8575], ["Al", 0.0343, 0.2984, 0.8433], ["N", 0.3213, 0.7521, 0.5429], ["Al", 0.9395, 0.7028, 0.7054], ["Al", 0.2389, 0.805, 0.638], ["Al", 0.4553, 0.6591, 0.5583], ["Al", 0.747, 0.3582, 0.8675], ["Al", 0.1851, 0.3759, 0.9192], ["Al", 0.4955, 0.6052, 0.8474], ["Al", 0.2513, 0.7575, 0.8559], ["Al", 0.1459, 0.9335, 0.7211], ["Al", 0.8146, 0.9087, 0.925], ["Al", 0.6033, 0.066, 0.7763], ["O", 0.4181, 0.7528, 0.851], ["N", 0.8896, 0.2698, 0.8804], ["Al", 0.3829, 0.3969, 0.4886], ["Al", 0.2768, 0.9152, 0.5658], ["O", 0.8185, 0.8013, 0.6805], ["N", 0.1554, 0.8783, 0.833], ["Al", 0.7206, 0.8095, 0.8413], ["Al", 0.3115, 0.8458, 0.4919], ["N", 0.4726, 0.0291, 0.9053], ["N", 0.4414, 0.4889, 0.5803], ["N", 0.7496, 0.2008, 0.4809], ["Al", 0.1784, 0.7029, 0.5696], ["N", 0.3541, 0.8286, 0.7745], ["O", 0.4825, 0.0288, 0.7402], ["Al", 0.1256, 0.6737, 0.9269], ["O", 0.7045, 0.5383, 0.5937], ["O", 0.8305, 0.4077, 0.9773], ["N", 0.2739, 0.0276, 0.9538], ["N", 0.9994, 0.3421, 0.537], ["Al", 0.6524, 0.5821, 0.4942], ["Al", 0.5699, 0.3744, 0.793], ["N", 0.4522, 0.4496, 0.8259], ["Al", 0.8095, 0.1087, 0.5294], ["N", 0.064, 0.7822, 0.7415], ["Al", 0.6823, 0.6962, 0.5793], ["Al", 0.3236, 0.4981, 0.6246], ["Al", 0.9345, 0.2808, 0.5854], ["N", 0.202, 0.7381, 0.4639], ["N", 0.8144, 0.6611, 0.747], ["O", 0.9454, 0.9727, 0.8955], ["N", 0.3645, 0.2865, 0.7218], ["N", 0.785, 0.1882, 0.5817], ["N", 0.3809, 0.8707, 0.4381], ["O", 0.5235, 0.2191, 0.6029], ["N", 0.3565, 0.3609, 0.9864], ["Al", 0.7526, 0.1883, 0.7107], ["Al", 0.6637, 0.4187, 0.7029], ["N", 0.5177, 0.4789, 0.4747], ["N", 0.3016, 0.9958, 0.5183], ["Al", 0.4712, 0.3775, 0.8832], ["Al", 0.6318, 0.0892, 0.5862], ["Al", 0.3813, 0.1589, 0.7606], ["Al", 0.8164, 0.5146, 0.6321], ["Al", 0.6966, 0.7037, 0.7057], ["O", 0.0869, 0.4311, 0.8752], ["N", 0.9272, 0.9895, 0.5264], ["Al", 0.2263, 0.2966, 0.6869], ["O", 0.1103, 0.1646, 0.866], ["Al", 0.2913, 0.4648, 0.8027], ["N", 0.4467, 0.4541, 0.6632], ["N", 0.356, 0.0924, 0.8202], ["N", 0.2862, 0.8777, 0.6911], ["O", 0.8779, 0.8213, 0.821], ["N", 0.1259, 0.8544, 0.5892], ["Al", 0.9475, 0.3785, 0.6913], ["N", 0.733, 0.0434, 0.947], ["N", 0.8162, 0.3587, 0.7306], ["Al", 0.9879, 0.1426, 0.9015], ["O", 0.5056, 0.1894, 0.9637], ["Al", 0.4934, 0.8138, 0.8073], ["N", 0.2726, 0.2658, 0.5576], ["Al", 0.5107, 0.8691, 0.6242], ["N", 0.7952, 0.5047, 0.9011], ["O", 0.5361, 0.2154, 0.7844], ["N", 0.0082, 0.5498, 0.6905], ["N", 0.2277, 0.5336, 0.9452], ["N", 0.3052, 0.1859, 0.6499], ["N", 0.6071, 0.271, 0.8859], ["N", 0.3538, 0.9251, 0.6163], ["Al", 0.1487, 0.6017, 0.4889], ["Al", 0.9174, 0.4202, 0.4951], ["Al", 0.2501, 0.9698, 0.7999], ["N", 0.4634, 0.7703, 0.956], ["O", 0.0657, 0.6401, 0.5362], ["N", 0.6964, 0.558, 0.6727], ["Al", 0.8975, 0.3751, 0.929], ["O", 0.1117, 0.0173, 0.6731], ["N", 0.6531, 0.6116, 0.9787], ["Al", 0.6082, 0.1356, 0.9236], ["Al", 0.4039, 0.4521, 0.7199], ["Al", 0.4879, 0.044, 0.8512], ["Al", 0.3687, 0.1491, 0.9311], ["Al", 0.2352, 0.6995, 0.7704], ["O", 0.9509, 0.5769, 0.6061], ["N", 0.9806, 0.6865, 0.9544], ["Al", 0.8869, 0.6523, 0.906], ["O", 0.5574, 0.4532, 0.7439], ["N", 0.0874, 0.3239, 0.7201], ["N", 0.0262, 0.6872, 0.8754], ["Al", 0.9596, 0.8903, 0.5719], ["Al", 0.281, 0.0237, 0.6573], ["O", 0.913, 0.9528, 0.6191], ["O", 0.0511, 0.1819, 0.6096], ["Al", 0.9231, 0.924, 0.4758], ["O", 0.5608, 0.789, 0.7129], ["O", 0.7489, 0.1269, 0.7614], ["N", 0.6358, 0.9743, 0.6282], ["N", 0.7874, 0.8304, 0.4679], ["Al", 0.1161, 0.2228, 0.7662], ["N", 0.6016, 0.7063, 0.5288], ["N", 0.3223, 0.2858, 0.8965], ["Al", 0.9877, 0.0732, 0.6448], ["N", 0.037, 0.5035, 0.4654], ["O", 0.8607, 0.8799, 0.9808], ["N", 0.0458, 0.2719, 0.9449], ["Al", 0.0863, 0.5403, 0.6385], ["N", 0.2706, 0.5381, 0.7465], ["Al", 0.5628, 0.5466, 0.6295], ["N", 0.1919, 0.0674, 0.7562], ["Al", 0.1625, 0.3471, 0.52], ["Al", 0.0758, 0.5641, 0.8402], ["N", 0.7379, 0.3921, 0.8093], ["N", 0.2701, 0.2734, 0.4734], ["N", 0.1853, 0.3984, 0.6379], ["Al", 0.3693, 0.8968, 0.933], ["N", 0.6362, 0.2643, 0.6778], ["N", 0.6522, 0.0192, 0.5335], ["Al", 0.9424, 0.7241, 0.781], ["Al", 0.3761, 0.6446, 0.9296], ["Al", 0.4671, 0.2656, 0.6614], ["N", 0.221, 0.6402, 0.623], ["O", 0.8735, 0.3715, 0.4397], ["Al", 0.3208, 0.1564, 0.5145], ["Al", 0.1018, 0.4944, 0.7389], ["N", 0.8269, 0.7711, 0.562], ["N", 0.5018, 0.5499, 0.9015], ["O", 0.2538, 0.4858, 0.5088], ["Al", 0.8204, 0.2663, 0.7817], ["N", 0.6008, 0.9474, 0.8196], ["Al", 0.7121, 0.8509, 0.5201], ["Al", 0.2609, 0.2098, 0.8476], ["O", 0.5228, 0.0747, 0.4536], ["Al", 0.7841, 0.9454, 0.6521], ["Al", 0.4267, 0.8736, 0.7245]]}, "definitions": "The barrier for holes is the channel's valence edge less the insulator's, and that for electrons is the insulator's conduction edge less the channel's. By our own rule, the glass's valence edge passes over one filled level for every 20 anions, which in oxides usually puts it 0.2 to 0.7 eV under the highest, and with nitrogen can put it further. Its conduction edge passes over up to as many empty levels that are spread over fewer than ten atoms.", "run_times": ["r²SCAN and HSE06 on the channel's crystal in our DFT code (8 atoms): 26 s on 16 vCPUs (Intel Xeon).", "melt, quench and vibrations of the glass with PET-MAD, 6 runs (135 atoms): 2,981 to 3,969 s each on 4 vCPUs (AMD EPYC).", "r²SCAN relaxation of the glass in our DFT code, 6 runs (135 atoms): 101 to 313 s each on 16 vCPUs (AMD EPYC, Intel Xeon).", "levels of the glass in our DFT code, once with HSE06 and twice with dielectric-dependent PBE0, 6 runs (135 atoms): 125 to 267 s each on 16 vCPUs (AMD EPYC).", "melt and quench of the insulator on the channel with PET-MAD, 10 runs (256 atoms): 643 to 3,160 s each on 16 vCPUs (AMD EPYC, Intel Xeon).", "r²SCAN relaxation of the stack in our DFT code, 10 runs (256 atoms): 83 to 354 s each on 16 vCPUs (AMD EPYC, Intel Xeon)."]}